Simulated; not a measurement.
{"formula": "PdAgSb4", "space_group": "P2_1/c", "property": "plasma frequency and Fermi velocity", "method": {"name": "r²SCAN", "program": "The DFT code and BoltzTraP2 26.3.1", "known_error": "In our tests on 28 metals, its plasma frequencies missed the measured ones by 13% in the median and were mostly too high, most of all in the magnets Fe and FeSn, at 1.7 and 2.6 times the measured."}, "notes": ["BoltzTraP2 interpolated the bands from 1486 irreducible k-points. The sums over the Fermi surface are at 300 K, without spin–orbit coupling. The plasma frequency is Drude's, unscreened. All electrons are taken to have one mean free path λ, which isn't calculated. Correlations that make electrons heavier are left out."], "values": {"plasma_frequency_eV": 4.07, "rms_fermi_velocity_1e5_m_per_s": 5.55, "resistivity_times_mean_free_path_1e-16_ohm_m2": 17.6, "lowest_plasma_frequency_eV": 4.01, "highest_plasma_frequency_eV": 4.12, "resistivity_times_mean_free_path_along_best_axis_1e-16_ohm_m2": 17.2, "resistivity_times_mean_free_path_along_worst_axis_1e-16_ohm_m2": 18.2}, "structure": {"cell": {"a": 6.652, "b": 6.645, "c": 6.642, "beta": 90.15}, "sites": [["Pd", "2a", 0, 0, 0], ["Ag", "2d", 0.5, 0, 0.5], ["Sb", "4e", 0.1147, 0.1294, 0.3704], ["Sb", "4e", 0.3663, 0.6199, 0.3814]], "relaxed_in": "r²SCAN", "starting_structure": "a calculated one from the Alexandria database"}, "ground_state": {"method": "r²SCAN", "program": "dft", "energy_above_hull_meV_per_atom": 84, "magnetic_order": "none"}, "notes_on_the_results": {"notes": ["The plasma frequency is 4.12 eV along b, 4.09 at 16° from [10−1] and 4.01 at 16° from [101], with a root mean square of 4.07. On their own k-mesh, these sums have 0.50 states per eV and atom at the Fermi level.", "The resistivity times λ is 17.2 × 10⁻¹⁶ Ω m² along b, 17.4 at 14° from c and 18.2 at 14° from the normal to the bc plane, with a harmonic mean of 17.6."]}, "run_times": {"this_property": ["r²SCAN single point with band energies, 7 runs (12 atoms, 150 k-points): from 12 s (bands at 78 k-points) to 55 s (bands at 534 k-points) on 16 vCPUs, summing to 3.9 min.", "BoltzTraP2, band interpolation and Boltzmann transport, 4 runs (12 atoms, 5 bands): from 4 s (78 irreducible k-points) to 11 s (1,486 irreducible k-points) on 4 vCPUs (AMD EPYC), summing to 24 s.", "Together these used 63 vCPU-minutes."]}}